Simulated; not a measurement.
{"material": "amorphous SiO₂/largely crystalline HfO₂ with an oxide layer of 75% Ge and 25% Sr", "family": "dipole layers between amorphous silica and largely crystalline hafnia", "design": {"dopant": "Ge", "codopant": "Sr", "share": 25}, "added_cations_1e14_per_cm2": {"Ge": 5.44, "Sr": 1.81}, "method": "Learned potentials made this structure. NEP89 quenched the two films, and PET-MAD relaxed them, and then, with every mass set to 25 u, melted the middle of the stack at 5000 K, held it at 3200 K for 4.5 ps, cooled it to 1400 K in 9 ps and then to 100 K, and relaxed it. r²SCAN at 500 eV (PAW, Γ point, dipole correction) then relaxed it for up to 12 steps, towards 0.12 eV/Å. Atoms tagged 0 stayed where the potentials put them, and those tagged 2 moved as one body. The undoped stacks' and crystalline oxides' values were calculated beforehand in the DFT code, with the same PAW files. A threshold shift is the vacuum step of a blank, which is the same stack with a layer of HfO₂, less this stack's.", "check_against_measurements": "This method missed its check: for six elements, differences between mean shifts were 0.32 V off, where 0.25 was allowed and predicting no change gives 0.44. That supports a large change's direction, and not its size. The other quantities are unchecked. No measured shift was compared for Ge. Measured with Sr alone, in other stacks: the most negative of five caps of unknown dose (Kirsch et al., Applied Physics Letters, 2008), whose shifts were 0.25 to 0.6 V in size (Sivasubramani et al., VLSI Symposium 2007).", "limits": "There is no silicon channel, gate metal or fixed charge, and the layer was put at the interface by hand. The potentials have no explicit long-range electrostatics. PET-MAD's energies favour large dipoles more than r²SCAN's do, so it probably exaggerates differences between layers. The slab's free faces can set its gap. The melt's height is fixed by an assumed volume for each oxide, which the added thickness mostly repeats.", "note": "This is one small glass. Its step scatters from glass to glass by 0.6 to 1.2 V, depending on the layer, so only the mean of many is a prediction. A state's shares are as the DFT code divides it among the atoms, and another division would give other shares.", "zero_of_the_shifts": "The blank only adds HfO₂ to HfO₂, which should shift nothing, yet its vacuum step lies 0.26 ± 0.05 V from that of the stack with no layer, for an unknown cause. So the zero of these shifts is unsure by about that much, and those from the blank were mostly more negative than the measured ones.", "threshold_shift_of_all_cells_V": {"mean": -0.5, "standard_error": 0.07, "cells": 128, "mean_from_the_stack_with_no_layer": -0.235}, "r2SCAN": {"vacuum_step_hafnia_less_silica_eV": -1.097, "slab_gap_eV": 4.256, "highest_filled_state_shares": {"O": 0.95, "Si": 0.0, "Hf": 0.05, "Sr": 0.0, "Ge": 0.0}, "lowest_empty_state_shares": {"O": 0.64, "Si": 0.09, "Hf": 0.07, "Sr": 0.04, "Ge": 0.16}, "threshold_shift_V": -0.547, "largest_force_left_eV_per_angstrom": 0.078, "dopants": {"Ge": {"effective_coordination_number": 4.13, "oxygen_bond_angstrom": 1.767, "share_of_its_oxygens_on_Si": 0.23, "share_of_its_oxygens_on_Hf": 0.64}, "Sr": {"effective_coordination_number": 5.12, "oxygen_bond_angstrom": 2.592, "share_of_its_oxygens_on_Si": 0.44, "share_of_its_oxygens_on_Hf": 0.56}}, "Si_O_Si_bridges": 45, "oxygens_on_one_Si": 6, "O_O_bonds": 0}, "structure_from_the_learned_potentials": {"cell_angstrom": [10.5, 10.5, 29.0], "elements": "O Si Si O O Si Si O O Si O O Si O O O O O Si O O O O O O O O O Si O O Si O O O Si Si O O O Si O O O Si O O Si O O Si Si Si O Si O O O O Si O O Si Si Si O Si Si O O O O O O Hf O Hf Hf O O O O Hf Hf O Hf O O O O O O Hf Hf O O Hf Hf O O Hf O O Hf Hf O O O O Hf Hf O O Hf O O Hf O O O O O Hf O O Hf O Hf O Hf O O O O Hf O O O Hf O O O O Hf O Sr Ge O O Sr O O O O Ge Ge O O Ge O Ge O Ge O O O", "tags": "0111010000010110100011110101010100000000111101111010001110010101110110011122112221212211122212112211221222211112112111221212121112222212112211211111111111111111111111", "positions_angstrom": [[0.079, 10.281, 7.644], [7.454, 3.251, 11.725], [7.045, 6.268, 12.316], [1.197, 3.648, 9.811], [1.404, 2.57, 7.44], [6.477, 3.645, 8.981], [5.028, 10.358, 7.008], [2.867, 2.865, 5.33], [10.083, 4.404, 7.664], [9.795, 4.608, 6.052], [2.537, 8.238, 8.412], [7.637, 3.361, 10.102], [1.362, 2.436, 5.819], [9.38, 9.466, 11.782], [4.642, 0.396, 10.874], [9.0, 10.304, 5.485], [7.912, 7.293, 11.344], [5.268, 10.115, 8.587], [1.043, 3.939, 8.24], [8.203, 4.44, 5.701], [8.62, 9.17, 9.297], [5.644, 5.892, 11.494], [9.798, 3.56, 14.348], [0.696, 9.065, 9.944], [4.459, 1.349, 6.705], [0.685, 2.828, 12.187], [0.972, 0.906, 5.428], [5.188, 7.961, 9.945], [0.024, 10.211, 6.006], [2.216, 4.878, 11.982], [4.045, 9.175, 6.475], [4.751, 2.044, 10.923], [6.815, 3.069, 7.484], [0.403, 8.743, 5.485], [2.076, 5.134, 7.845], [9.358, 0.05, 8.696], [3.682, 5.298, 8.067], [0.218, 3.483, 5.292], [10.279, 6.094, 5.602], [7.656, 1.917, 5.365], [5.289, 6.311, 9.983], [6.483, 6.78, 13.703], [7.666, 4.737, 12.399], [3.258, 2.629, 11.248], [0.621, 7.326, 6.225], [3.854, 5.618, 9.647], [5.904, 2.65, 11.987], [5.423, 9.628, 10.111], [6.788, 9.662, 10.995], [2.228, 7.192, 6.015], [0.144, 10.142, 10.988], [4.264, 2.882, 6.176], [7.805, 0.562, 6.23], [8.265, 0.832, 7.775], [9.987, 2.439, 13.22], [5.233, 2.714, 9.519], [6.239, 5.305, 9.023], [6.435, 10.212, 6.226], [4.238, 3.925, 7.433], [1.84, 6.473, 11.847], [4.31, 6.599, 7.314], [1.35, 6.693, 10.305], [3.308, 7.849, 7.024], [1.847, 3.452, 11.277], [1.15, 7.796, 9.105], [9.984, 0.796, 10.002], [7.058, 3.302, 5.913], [8.183, 8.841, 10.862], [3.167, 7.142, 12.587], [5.545, 3.432, 5.296], [0.199, 7.421, 7.81], [8.591, 2.296, 12.374], [8.23, 8.366, 15.774], [1.669, 6.864, 19.984], [4.115, 3.78, 22.182], [0.233, 3.783, 23.657], [0.545, 1.711, 19.554], [9.93, 7.292, 16.447], [5.531, 5.535, 21.7], [3.001, 5.53, 21.894], [2.675, 0.278, 23.705], [9.936, 8.89, 18.051], [6.779, 2.029, 23.283], [0.867, 5.238, 19.287], [8.252, 5.53, 21.895], [6.78, 9.028, 23.283], [9.752, 3.652, 19.859], [1.97, 8.486, 17.878], [6.748, 7.8, 19.289], [7.924, 7.278, 23.707], [5.484, 3.783, 23.655], [5.528, 2.033, 21.697], [3.632, 3.814, 18.003], [1.53, 9.027, 23.284], [7.118, 3.461, 15.616], [7.386, 2.367, 18.549], [1.53, 5.529, 23.285], [4.116, 7.28, 22.184], [7.469, 5.066, 19.046], [7.97, 0.802, 15.077], [1.53, 2.029, 23.283], [0.234, 0.282, 23.656], [4.318, 7.294, 20.088], [9.367, 3.78, 22.183], [9.366, 7.281, 22.183], [0.233, 7.284, 23.659], [0.279, 2.034, 21.699], [4.958, 2.135, 17.795], [1.518, 10.485, 19.391], [8.278, 9.278, 19.259], [3.181, 7.101, 17.127], [3.002, 9.029, 21.895], [8.902, 5.887, 15.512], [5.778, 5.903, 19.544], [7.925, 0.278, 23.705], [9.35, 3.641, 17.129], [6.794, 1.69, 16.501], [3.681, 3.436, 15.893], [2.674, 7.276, 23.707], [3.001, 2.031, 21.894], [4.734, 5.591, 17.839], [8.251, 9.03, 21.895], [5.08, 9.042, 19.409], [2.676, 3.779, 23.708], [10.183, 6.112, 18.026], [9.365, 0.28, 22.182], [4.232, 0.351, 20.044], [5.667, 1.77, 19.629], [2.665, 0.825, 16.563], [4.115, 0.28, 22.182], [5.483, 0.284, 23.656], [0.281, 5.534, 21.7], [8.252, 2.031, 21.893], [5.483, 7.283, 23.658], [0.739, 8.53, 19.688], [0.28, 9.033, 21.699], [2.898, 1.567, 13.89], [5.261, 0.934, 15.412], [6.78, 5.529, 23.284], [5.53, 9.033, 21.7], [9.412, 7.697, 20.147], [4.692, 3.802, 19.87], [7.926, 3.779, 23.707], [1.175, 10.307, 17.24], [1.905, 3.276, 19.158], [4.491, 5.166, 13.771], [1.641, 0.388, 13.557], [0.051, 1.069, 13.914], [7.819, 10.43, 17.429], [5.842, 8.614, 15.213], [2.283, 9.412, 14.269], [1.421, 0.076, 11.847], [6.626, 10.456, 19.611], [3.697, 7.135, 15.143], [2.141, 7.638, 14.145], [3.682, 1.712, 15.491], [0.027, 1.339, 17.735], [4.661, 8.497, 17.514], [8.728, 4.19, 15.571], [1.3, 7.136, 15.672], [8.468, 3.751, 18.617], [9.448, 0.253, 20.109], [8.764, 10.03, 15.952], [10.47, 9.661, 15.729], [2.267, 5.366, 17.774], [0.811, 7.034, 12.995]]}, "structure_after_r2SCAN": {"cell_angstrom": [10.5, 10.5, 29.0], "elements": "O Si Si O O Si Si O O Si O O Si O O O O O Si O O O O O O O O O Si O O Si O O O Si Si O O O Si O O O Si O O Si O O Si Si Si O Si O O O O Si O O Si Si Si O Si Si O O O O O O Hf O Hf Hf O O O O Hf Hf O Hf O O O O O O Hf Hf O O Hf Hf O O Hf O O Hf Hf O O O O Hf Hf O O Hf O O Hf O O O O O Hf O O Hf O Hf O Hf O O O O Hf O O O Hf O O O O Hf O Sr Ge O O Sr O O O O Ge Ge O O Ge O Ge O Ge O O O", "tags": "0111010000010110100011110101010100000000111101111010001110010101110110011122112221212211122212112211221222211112112111221212121112222212112211211111111111111111111111", "positions_angstrom": [[0.079, 10.281, 7.644], [7.44, 3.286, 11.716], [7.011, 6.289, 12.322], [1.19, 3.649, 9.804], [1.404, 2.57, 7.44], [6.471, 3.66, 8.972], [5.028, 10.358, 7.008], [2.867, 2.865, 5.33], [10.083, 4.404, 7.664], [9.795, 4.608, 6.052], [2.537, 8.238, 8.412], [7.628, 3.418, 10.097], [1.362, 2.436, 5.819], [9.379, 9.479, 11.774], [4.645, 0.4, 10.875], [9.0, 10.304, 5.485], [7.895, 7.305, 11.351], [5.268, 10.115, 8.587], [1.043, 3.939, 8.24], [8.203, 4.44, 5.701], [8.623, 9.169, 9.293], [5.646, 5.877, 11.462], [9.782, 3.622, 14.293], [0.692, 9.049, 9.946], [4.459, 1.349, 6.705], [0.695, 2.882, 12.172], [0.972, 0.906, 5.428], [5.193, 7.966, 9.939], [0.024, 10.211, 6.006], [2.252, 4.905, 11.945], [4.045, 9.175, 6.475], [4.755, 2.05, 10.908], [6.815, 3.069, 7.484], [0.403, 8.743, 5.485], [2.076, 5.134, 7.845], [9.358, 0.05, 8.696], [3.682, 5.298, 8.067], [0.218, 3.483, 5.292], [10.279, 6.094, 5.602], [7.656, 1.917, 5.365], [5.29, 6.318, 9.965], [6.378, 6.826, 13.665], [7.641, 4.76, 12.425], [3.266, 2.644, 11.202], [0.621, 7.326, 6.225], [3.854, 5.621, 9.642], [5.906, 2.654, 11.966], [5.421, 9.632, 10.109], [6.795, 9.674, 10.974], [2.228, 7.192, 6.015], [0.136, 10.149, 10.963], [4.264, 2.882, 6.176], [7.805, 0.562, 6.23], [8.265, 0.832, 7.775], [9.977, 2.497, 13.176], [5.244, 2.706, 9.501], [6.224, 5.32, 8.981], [6.435, 10.212, 6.226], [4.238, 3.925, 7.433], [1.827, 6.483, 11.765], [4.31, 6.599, 7.314], [1.316, 6.645, 10.23], [3.308, 7.849, 7.024], [1.866, 3.474, 11.26], [1.145, 7.795, 9.09], [9.977, 0.804, 9.988], [7.058, 3.302, 5.913], [8.186, 8.842, 10.858], [3.113, 7.26, 12.438], [5.545, 3.432, 5.296], [0.199, 7.421, 7.81], [8.6, 2.338, 12.314], [8.006, 8.498, 15.519], [1.339, 7.031, 19.803], [3.772, 3.939, 21.934], [-0.109, 3.942, 23.409], [0.19, 1.867, 19.298], [9.736, 7.465, 16.2], [5.188, 5.694, 21.451], [2.658, 5.689, 21.646], [2.332, 0.438, 23.457], [9.652, 9.066, 17.823], [6.436, 2.188, 23.035], [0.546, 5.404, 19.089], [7.91, 5.689, 21.646], [6.437, 9.187, 23.035], [9.417, 3.825, 19.654], [1.702, 8.653, 17.71], [6.427, 7.948, 19.059], [7.582, 7.437, 23.458], [5.141, 3.942, 23.406], [5.185, 2.192, 21.449], [3.321, 3.968, 17.808], [1.187, 9.186, 23.036], [6.985, 3.623, 15.398], [7.143, 2.508, 18.334], [1.187, 5.688, 23.037], [3.774, 7.439, 21.936], [7.133, 5.226, 18.783], [7.892, 1.022, 14.899], [1.187, 2.188, 23.034], [-0.109, 0.442, 23.408], [3.979, 7.453, 19.82], [9.024, 3.939, 21.934], [9.023, 7.44, 21.935], [-0.11, 7.443, 23.411], [-0.064, 2.193, 21.451], [4.706, 2.301, 17.555], [1.193, 10.67, 19.171], [7.963, 9.421, 19.009], [2.909, 7.243, 16.973], [2.659, 9.188, 21.646], [8.816, 6.019, 15.208], [5.458, 6.073, 19.317], [7.582, 0.438, 23.457], [9.153, 3.854, 16.975], [6.648, 1.843, 16.298], [3.456, 3.588, 15.696], [2.332, 7.436, 23.459], [2.658, 2.19, 21.645], [4.445, 5.735, 17.608], [7.909, 9.189, 21.646], [4.768, 9.21, 19.181], [2.333, 3.938, 23.46], [9.923, 6.325, 17.814], [9.023, 0.44, 21.933], [3.92, 0.522, 19.788], [5.368, 1.916, 19.391], [2.439, 0.971, 16.371], [3.772, 0.44, 21.934], [5.14, 0.443, 23.407], [-0.062, 5.693, 21.452], [7.909, 2.19, 21.645], [5.14, 7.442, 23.41], [0.423, 8.687, 19.463], [-0.063, 9.192, 21.45], [2.874, 1.631, 13.744], [5.115, 1.066, 15.259], [6.438, 5.688, 23.036], [5.188, 9.192, 21.452], [9.087, 7.856, 19.901], [4.365, 3.953, 19.637], [7.583, 3.938, 23.459], [0.925, 10.457, 17.028], [1.568, 3.412, 18.93], [4.443, 5.203, 13.771], [1.619, 0.454, 13.472], [0.033, 1.12, 13.85], [7.528, 10.521, 17.165], [5.604, 8.736, 15.072], [2.22, 9.47, 14.184], [1.418, 0.129, 11.773], [6.317, 10.61, 19.348], [3.547, 7.163, 15.012], [2.063, 7.703, 14.008], [3.545, 1.851, 15.38], [-0.27, 1.467, 17.458], [4.385, 8.67, 17.286], [8.612, 4.332, 15.365], [1.156, 7.275, 15.533], [8.165, 3.936, 18.392], [9.11, 0.408, 19.86], [8.564, 10.152, 15.728], [10.267, 9.694, 15.515], [1.984, 5.522, 17.626], [0.766, 7.025, 12.891]]}, "run_times": ["melt and quench of 2 cells with the learned potential PET-MAD, 64 runs (166 atoms): 2,012 to 7,295 s each on 4 vCPUs (AMD EPYC, Intel Xeon).", "r²SCAN relaxation, 128 runs (166 atoms): 103 to 1,021 s each on 16 vCPUs (AMD EPYC, Intel Xeon).", "HSE06 single point, 4 runs (166 atoms): 735 to 802 s each on 16 vCPUs (AMD EPYC, Intel Xeon)."]}